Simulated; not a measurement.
{"step": "CH3CH(CH3)OH* → CH3C(CH3)OH* + H*", "covered_by": "tmm*, 3 in the cell, or 2.9 a nm²", "abbreviations": {"tmm": "trimethylenemethane, C4H6"}, "face": "Ru(0001)", "about": "Part of a network of reactions for the thermal atomic layer deposition of Ru on itself. The slab was cut from the crystal at rev-vdW-DF2's lattice (a = 2.711, c = 4.276 Å), and is 6.4 Å thick, with its lowest 50% of atoms held. In rev-vdW-DF2's tests of this slab with Cl, CO and an adatom, a finer k-mesh than the energies' moved an energy of adsorption by up to 0.01 eV (0.5%), a wider cell (where the site was the same) by 0.01 eV (0.6%), and more held layers by 0.07 eV (3.3%), where the percentages are of those energies' mean size.", "method": "Plane-wave PAW DFT in our DFT code. rev-vdW-DF2 made the structures and vibrations, from starts that learned potentials proposed, and r²SCAN+rVV10, optB88-vdW and RPBE are single points on those structures. optB88-vdW is close kin to rev-vdW-DF2, so their agreement shows little. RPBE has no dispersion, so it binds large fragments too weakly, to the slab and to each other. A star marks what is adsorbed. Energies are electronic, with no zero-point energy unless they say so. PET-MAD ran with D3 dispersion. The slab is Ru64, with its lowest 32 atoms held, in a cell of 1.02 nm² by 25 Å, with a dipole correction. Its k-mesh is 2×2 shifted for structures and 3×3 shifted for energies, which are extrapolated from a Gaussian smearing of 0.2 eV. Each energy had a search for lower electronic states. rev-vdW-DF2's also tested for a magnet, and the other methods have spin only where it found one. In a bond or a structure the slab's atoms are marked (s) and the layer's (l), and z is from the slab's highest atom under the layer alone. Atoms count as bonded within 1.22 times the sum of their covalent radii plus 0.1 Å, and hollows of different stacking aren't told apart. Wavenumbers are with the slab held still, so by the reduced mass the stretch of a bond to one of its atoms is too low, by up to about half where that atom is much the lighter. The layer is held still too, so the stretch of a heavy atom's bond to one of its light atoms can be several times too low. The layer's copies are spectators, and whatever the equation names is added to them. Every structure has that same count, which stay whole on the slab but are arranged anew, and its energy is taken against the layer alone, as its own search arranged it, which needn't be the lowest way. What is added can squeeze the spectators into the rest of a small cell, which can cost more than on a wide face at this coverage. Only a metal atom that is added, bare or in a complex, may bond to spectators, and not if one of its ligands is their like. Any other bond to one counts as another species, and so as another step. Whether such a layer would form, or last at a process's temperature, isn't tested here. Each reactant and product is at its lowest found, in a cell of its own with the whole layer.", "the_layer_alone_in_rev-vdW-DF2": {"copies_by_their_bonds": {"C to 1 Ru (×3)": 2, "C to 1 Ru (×4)": 1}}, "search": "The learned potential PET-MAD began 18 scans and 40 guesses with the bonds half made, tried tops in 112 further arrangements of the spectators, and refined the lowest. DFT tried 2 of its lowest paths, and a lower one may exist. Moves between sites, of the spectators too, are taken to be faster than the step.", "known_errors": ["Against 15 barriers of small molecules on Ru, Rh, Ir and NiAl, derived from measurements (three are those of functionals that match molecular beams, one of them RPBE), the mean absolute error was 0.41 eV (46% of the mean size) in rev-vdW-DF2, 0.50 (55%) in r²SCAN+rVV10, 0.35 (39%) in optB88-vdW and 0.16 (18%) in RPBE. On average rev-vdW-DF2 put the 7 from the gas 0.56 eV (77%) too low, the 5 splittings on the surface 0.29 eV (31%) too low and the 3 recombinations 0.28 eV (22%) too high. In rev-vdW-DF2, 29 differences between them of over 0.2 eV (0.87 on average) were 58% off, and 86% had the right sign. So rev-vdW-DF2 missed our pass mark (0.2 eV and 25%, with differences under 50% off and 85% right in sign). RPBE met it. Trends between faces are barely tested. No measured case had a halogen, a precursor or a large ligand, or was on Mo or a silicide.", "That check is of clean faces. Among spectators only two values were checked, water's binding among O on Ru and CO's barrier to burning among O on Rh (with 0.44 of a layer, against the measured 0.5), and the mean absolute error was 0.18 eV (20% of the mean size) in rev-vdW-DF2, 0.33 (37%) in r²SCAN+rVV10, 0.18 (21%) in optB88-vdW and 0.27 (30%) in RPBE. These are too few for a pass.", "A lower arrangement may exist. A fragment that is no step's reactant has seldom had such a start.", "Of 161 random states and tops on covered faces, a search twice as long from another seed found one lower by over 0.1 eV for 29 (18%), by 1.12 eV at most, and only a higher one for 25. It found one for 1 of the 2 that had none.", "In 14 random cases with no spin in the narrower cells, VASP's r²SCAN+rVV10 gave the saddles' heights over their two ends within 0.008 eV of this program's on average (1.0% of their mean size), and 0.04 eV at worst."], "outcome": "The top is a saddle that was converged on DFT's forces, with a negative curvature along its mode. DFT relaxations from its two sides gave the structures before and after it. Those could stop at 0.05 eV/Å, so either may be a shelf and no true minimum.", "top_above_the_reactants_eV": {"covered": {"rev-vdW-DF2": 1.38, "r²SCAN+rVV10": 1.13, "optB88-vdW": 1.56, "RPBE": 3.01, "range": "1.88 eV, 106% of their mean size (0.43 eV without RPBE)"}, "clean": {"rev-vdW-DF2": 0.81, "r²SCAN+rVV10": 0.78, "optB88-vdW": 0.92, "RPBE": 1.16}}, "top_above_the_free_molecule_eV": {"covered": {"rev-vdW-DF2": 1.04, "r²SCAN+rVV10": 0.73, "optB88-vdW": 1.1, "RPBE": 3.11, "range": "2.38 eV, 159% of their mean size (0.37 eV without RPBE)", "signs": "agree"}, "clean": {"rev-vdW-DF2": -0.1, "r²SCAN+rVV10": -0.32, "optB88-vdW": -0.05, "RPBE": 1.14}}, "rise_of_the_top_from_the_clean_face_eV": {"rev-vdW-DF2": 1.14, "r²SCAN+rVV10": 1.05, "optB88-vdW": 1.15, "RPBE": 1.97, "range": "0.92 eV, 69% of their mean size (0.10 eV without RPBE)", "signs": "agree"}, "rates": {"about": "By transition-state theory, at kT/h over the highest in free energy of the top and the two sides, with no tunnelling, diffusion or count of equivalent paths. Where two fragments meet, a constant is per site, and is to be multiplied by both coverages. The adsorbate's atoms vibrate harmonically on a rigid slab, with imaginary modes and those under 50 cm⁻¹ raised to that, which understates the entropy of what is loosely bound. They leave out the layer's own vibrations and the entropy of its arrangements. The products apart have no energy here, so no rise to them is counted.", "°C": [200, 300, 400], "forward": {"rev-vdW-DF2_zero_point_change_to_the_top_eV": -0.16, "rev-vdW-DF2_prefactor_over_the_top_at_300_°C_per_s": "1.7e+10", "log10_rate_constant_per_s": {"rev-vdW-DF2": [-2.8, -0.5, 1.1], "r²SCAN+rVV10": [-0.1, 1.7, 3.0], "optB88-vdW": [-4.6, -2.0, -0.2], "RPBE": [-20.1, -14.8, -11.1], "range": [20.0, 16.5, 14.1], "range_without_RPBE": [4.5, 3.7, 3.2]}}, "from_the_gas": {"about": "Of an ideal gas that is trapped at every collision, and then either leaves or takes this step, on 15 sites a nm². It assumes a free way to where the path begins, which may be a ready hole in the layer, so the real chance may be orders of magnitude lower.", "collisions_per_site_and_s_at_10_Pa": [10000.0, 9500.0, 8700.0], "log10_chance_per_collision_if_the_way_in_is_free": {"rev-vdW-DF2": [-15.3, -13.5, -12.2], "r²SCAN+rVV10": [-12.0, -10.8, -9.8], "optB88-vdW": [-16.0, -14.0, -12.6], "RPBE": [-37.4, -31.7, -27.7], "range": [25.4, 20.9, 17.9], "range_without_RPBE": [4.0, 3.2, 2.8]}}}, "in_rev-vdW-DF2": {"apart": {"CH3CH(CH3)OH*": "it lies clear of the slab", "H*": "H to 3 Ru"}, "along_the_path": {"before": {"eV_against_the_top_on_the_structures_mesh": -1.13, "parting_C5–H6_Å": 1.12, "bonded": "O to 1 Ru"}, "top": {"eV_against_the_top_on_the_structures_mesh": 0.0, "parting_C5–H6_Å": 1.58, "bonded": "C to 1 Ru; H to 1 Ru; O to 1 Ru"}, "after": {"eV_against_the_top_on_the_structures_mesh": -0.69, "parting_C5–H6_Å": 2.55, "bonded": "C to 1 Ru; H to 3 Ru; O to 1 Ru"}}, "at_the_top": {"bonds_to_the_slab_Å": {"C5–Ru(s)": [2.51], "H6–Ru(s)": [1.68], "O11–Ru(s)": [2.24]}, "own_bonds_Å": {"C1–C5": 1.51, "C5–C7": 1.52, "C5–O11": 1.45}, "bader_charge_e": -0.14, "bader_charges_e": {"C1": 0.04, "C5": 0.32, "C7": 0.01, "O11": -1.06}, "work_function_eV": {"the_layer_alone": 4.04, "with_it": 3.62}, "wavenumbers_cm-1": "944i 111 139 167 189 233 248 282 322 420 443 512 518 603 774 902 918 967 1051 1069 1117 1275 1320 1348 1367 1419 1436 1443 1827 2765 2867 2913 2994 3028 3056 3491", "to_the_nearest_spectators_Å": ["H2–H(l) 1.95", "H12–C(l) 2.00", "H8–H(l) 2.02"], "structure_Å": "C1 0.00 0.00 2.73; H2 -1.06 0.26 2.81; H3 0.50 0.23 3.69; H4 0.47 0.69 1.99; C5 0.21 -1.46 2.40; H6 -0.33 -2.57 1.40; C7 -0.17 -2.29 3.62; H8 -0.02 -3.37 3.48; H9 0.45 -1.96 4.47; H10 -1.22 -2.12 3.88; O11 1.63 -1.59 2.16; H12 1.91 -2.52 2.32; Ru(s) -0.70 -1.63 0.06; Ru(s) 1.96 -1.63 -0.06; H(l) -2.85 -0.42 2.43; C(l) 2.83 -4.28 2.13; H(l) -0.19 -5.05 2.37"}}, "notes": ["CH3CH(CH3)OH* is bound differently on the clean face (O to 1 Ru), so the two faces' values are of unlike states.", "In RPBE the reactant lies above the free molecule at this structure, so barriers and rates from that state mean little there."], "run_times": ["a search for a fragment's layers with the learned potential PET-MAD (124 atoms): 1,843 s on 16 vCPUs (AMD EPYC).", "anneals by molecular dynamics, and relaxations with a learned potential, and not DFT (94 atoms): 102 s on one shared H100.", "relaxations with a learned potential, and not DFT (94 atoms): 1 s on one shared H100.", "rev-vdW-DF2 relaxation of a slab in our DFT code, 4 runs (94 atoms): 94 to 155 s each on 16 vCPUs (AMD EPYC).", "rev-vdW-DF2 single point on a slab in our DFT code, with a search for lower electronic states, 3 runs (94 to 106 atoms): 31 to 546 s each on 16 vCPUs (AMD EPYC, Intel Xeon).", "a search for a fragment's poses with the learned potential PET-MAD (76 atoms): 499 s on 16 vCPUs (AMD EPYC).", "a search for a step's saddles with the learned potential PET-MAD, 2 runs (76 to 106 atoms): 849 to 1,787 s each on 16 vCPUs (AMD EPYC, Intel Xeon).", "a search for a fragment's poses among spectators with the learned potential PET-MAD (106 atoms): 538 s on 16 vCPUs (Intel Xeon).", "rev-vdW-DF2 search for a saddle and its ends in our DFT code, with the learned potential PET-MAD choosing the steps (106 atoms): 662 s on 16 vCPUs (AMD EPYC).", "r²SCAN+rVV10 single point on a slab in our DFT code, with a search for lower electronic states, 2 runs (94 to 106 atoms): 135 to 357 s each on 16 vCPUs (AMD EPYC, Intel Xeon).", "optB88-vdW single point on a slab in our DFT code, with a search for lower electronic states, 2 runs (94 to 106 atoms): 70 to 79 s each on 16 vCPUs (AMD EPYC).", "RPBE single point on a slab in our DFT code, with a search for lower electronic states, 2 runs (94 to 106 atoms): 39 to 103 s each on 16 vCPUs (AMD EPYC, Intel Xeon).", "rev-vdW-DF2 force constants of an adsorbate by finite differences in our DFT code, 2 runs (106 atoms): 545 to 752 s each on 16 vCPUs (AMD EPYC, Intel Xeon)."]}